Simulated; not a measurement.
{"formula": "HgIn2Te4", "space_group": "I-4", "property": "relaxed structure and ground state", "method": {"name": "r²SCAN", "program": "dft", "spin_orbit_shift_from": {"band gap": "r²SCAN+SOC", "formation energy": "r²SCAN+SOC"}, "in_general": "The crystal is relaxed with density functional theory in a plane-wave PAW code, using r²SCAN, a meta-GGA functional, with spin. DFT starts from a learned potential's guess (PET-MAD or PET-OMat) where that lies near the starting structure, and from the starting structure too where the guess goes far. A few collinear magnetic orders are tried wherever a moment survives, and the relaxation keeps the starting symmetry unless such an order lowers it. All this is at 0 K, for perfectly ordered crystals, without zero-point energy, spin–orbit coupling, a Hubbard U or long-range dispersion forces.", "caveats": ["Two orderings of Hg and In have been reported. This is the one in I-4, and the one in I-42m is calculated apart."]}, "structure": {"cell": {"a": 6.356, "c": 12.567}, "sites": [["Hg", "2a", 0, 0, 0], ["In", "2b", 0, 0, 0.5], ["In", "2c", 0, 0.5, 0.25], ["Te", "8g", 0.2258, 0.2688, 0.6369]], "relaxed_in": "r²SCAN", "starting_structure": "a measured one from the Crystallography Open Database", "before_relaxation": {"space_group": "I-4", "cell": {"a": 6.186, "c": 12.37}, "sites": [["Hg", "2a", 0, 0, 0], ["In", "2b", 0, 0, 0.5], ["In", "2c", 0, 0.5, 0.25], ["Te", "8g", 0.23, 0.27, 0.635]]}}, "values": {"volume_Å3_per_atom": 36.26, "density_g_per_cm3": 6.15, "formation_energy_eV_per_atom": -0.41, "cohesive_energy_eV_per_atom": 2.46, "band_gap_eV": 0.97, "least_direct_gap_eV": 0.97, "formation_energy_with_spin_orbit_eV_per_atom": -0.412, "band_gap_with_spin_orbit_eV": 0.71, "magnetic_order": "none"}, "measured": ["Measured at an unlisted temperature: a = 6.186 Å and c = 12.370 Å (Hahn et al., Zeitschrift für anorganische und allgemeine Chemie 279, 241, 1955; COD 1537380). The relaxed volume is 7.2% larger. In the measured cell, the relaxed fractional coordinates put every atom within 0.04 Å of its measured place."], "notes_on_the_results": {"notes": ["Relaxed HgIn₂Te₄: space group I-4, 7 atoms in the primitive cell, 36.26 Å³ per atom, 6.15 g/cm³", "Neighbours: Hg has 4 Te at 2.86 Å [HgTe₄ tetrahedron]. In1 has 4 Te at 2.82 Å [InTe₄ tetrahedron, angles 105 to 112°]. In2 has 4 Te at 2.82 Å [InTe₄ tetrahedron, angles 105 to 120°]. Te has 2 In at 2.82 Å and 1 Hg at 2.86 Å.", "Formation energy: −0.410 eV per atom, from solid Hg (space group R-3m), tetragonal In (space group I4/mmm) and trigonal Te (space group P3_121).", "Magnetism: no moments survive from a start with parallel spins.", "Band gap (r²SCAN): 0.97 eV, direct, at Γ.", "Band gap in r²SCAN, with spin–orbit coupling: 0.71 eV, against 0.97 eV without it. With it the gap is direct, or nearly so.", "In r²SCAN the coupling lowers the formation energy by 0.002 eV per atom, to −0.412."]}, "run_times": {"this_calculation": ["r²SCAN single point, 3 runs (7 atoms): from 7 s (4×4×4 k-mesh) to 20 s (6×6×6 k-mesh) on 4 vCPUs, summing to 47 s.", "r²SCAN relaxation, 2 runs (7 atoms): 13 s (144 k-points, 2 steps) and 25 s (75 k-points, 6 steps) on 4 vCPUs.", "r²SCAN single point with band energies, 2 runs (7 atoms, 5×5×5 k-mesh): 9 s (bands at 3 k-points) and 24 s (bands at 80 k-points) on 4 vCPUs (AMD EPYC).", "r²SCAN+SOC single point with band energies, 2 runs (7 atoms, 4×4×4 k-mesh): 10 s (bands at 8 k-points) and 22 s (with a search for the band edges over many further k-points) on 16 vCPUs (AMD EPYC).", "Together these used 16 vCPU-minutes."]}}